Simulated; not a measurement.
{"formula": "K2BaZn2S4", "space_group": "C2/m", "property": "effective masses", "method": {"name": "r²SCAN+rVV10 without spin–orbit coupling or phonons, as the bare bands' conductivity masses, averaged over each edge's carriers at 300 K", "program": "The DFT code and BoltzTraP2 26.3.1", "known_error": "In our tests against HSE06 with spin–orbit coupling, r²SCAN's mean masses were 8% off for the electrons of 12 semiconductors and 13% off for the holes of nine, which were mostly too light."}, "notes": ["A carrier's mass is the harmonic mean over directions.", "The distance to the next band is the least at one k-point, among the states within 0.1 eV of the edge.", "Coordinates of k are in the reciprocal axes of the conventional cell.", "The remaining notes are on the crystal's structure and ground state.", "The gap in r²SCAN+rVV10 is typically 20 to 30% too narrow, by our tests."], "structure": {"cell": {"a": 16.427, "b": 4.058, "c": 8.485, "beta": 119.51}, "sites": [["K", "4i", 0.1166, 0, 0.5764], ["Ba", "2a", 0, 0, 0], ["Zn", "4i", 0.3289, 0, 0.0382], ["S", "4i", 0.2195, 0, 0.148], ["S", "4i", 0.4815, 0, 0.2557]], "relaxed_in": "r²SCAN+rVV10", "starting_structure": "a calculated one from the Alexandria database"}, "values": {"electron_mass_mₑ": 0.35, "electron_masses_by_direction_mₑ": {"along b": 0.31, "at 16° from a": 0.32, "at 16° from the normal to the ab plane": 0.43}, "electron_density_of_states_mass_mₑ": 0.34, "effective_density_of_conduction_states_at_300_K_per_cm3": 5e+18, "conduction_bottom_at": "Γ", "distance_to_the_next_conduction_band_eV": 0.59, "hole_mass_mₑ": 1.2, "hole_masses_by_direction_mₑ": {"along b": 0.45, "at 13° from the normal to the ab plane": 6.9, "at 13° from a": 13}, "hole_density_of_states_mass_mₑ": 2.6, "effective_density_of_valence_states_at_300_K_per_cm3": 1.1e+20, "valence_top_at": "zone-boundary point k = (1, 0, −0.5)", "distance_to_the_next_valence_band_eV": 0.12}, "ground_state": {"method": "r²SCAN+rVV10", "program": "dft", "energy_above_hull_meV_per_atom": 55, "magnetic_order": "none"}, "run_times": {"this_property": ["r²SCAN+rVV10 single point with band energies, 6 runs (9 atoms, 48 k-points): from 6 s (bands at 84 k-points) to 23 s (bands at 320 k-points) on 16 vCPUs (Intel Xeon), summing to 69 s.", "BoltzTraP2, band interpolation and Boltzmann transport (9 atoms, 4 bands, 654 irreducible k-points): 26 s on 4 vCPUs (Intel Xeon).", "Together these used 20 vCPU-minutes."]}}